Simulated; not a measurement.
{"formula": "GaBr3", "space_group": "P2_1/c", "property": "relaxed structure and ground state", "method": {"name": "r²SCAN", "program": "ABINIT 10.8.3", "in_general": "The crystal is relaxed with density functional theory in ABINIT, a plane-wave PAW code, using r²SCAN, a meta-GGA functional, with spin. DFT starts from a learned potential's guess (PET-MAD or PET-OMat) where that lies near the starting structure, and from the starting structure too where the guess goes far. A few collinear magnetic orders are tried wherever a moment survives, and the relaxation keeps the starting symmetry unless such an order lowers it. All this is at 0 K, for perfectly ordered crystals, without zero-point energy, spin–orbit coupling, a Hubbard U or long-range dispersion forces. ABINIT's PAW files are the JTH set, which was made with PBE."}, "values": {"volume_Å3_per_atom": 34.88, "density_g_per_cm3": 3.68, "formation_energy_eV_per_atom": -0.943, "band_gap_eV": 3.86, "least_direct_gap_eV": 3.88, "magnetic_order": "none"}, "structure": {"cell": {"a": 9.022, "b": 5.789, "c": 11.23, "beta": 107.92}, "sites": [["Ga", "4e", 0.198, 0.003, 0.0488], ["Br", "4e", 0.0013, 0.7188, 0.3877], ["Br", "4e", 0.3233, 0.2551, 0.4533], ["Br", "4e", 0.3274, 0.7348, 0.7068]], "relaxed_in": "r²SCAN", "starting_structure": "a measured one from the Crystallography Open Database", "before_relaxation": {"space_group": "P2_1/c", "cell": {"a": 8.874, "b": 5.637, "c": 11.006, "beta": 107.81}, "sites": [["Ga", "4e", 0.2005, 0.0022, 0.0496], ["Br", "4e", 0.0014, 0.7233, 0.385], ["Br", "4e", 0.3276, 0.2485, 0.4531], ["Br", "4e", 0.3297, 0.7439, 0.7096]]}}, "measured": ["Measured at an unlisted temperature: a = 8.874 Å, b = 5.637 Å, c = 11.006 Å and β = 107.81° (Zeitschrift für Kristallographie 219, 88, 2004; COD 8103998). The relaxed volume is 6.5% larger. In the measured cell, the relaxed fractional coordinates put every atom within 0.06 Å of its measured place."], "notes_on_the_results": {"notes": ["Relaxed GaBr₃: space group P2_1/c, 16 atoms in the primitive cell, 34.88 Å³ per atom, 3.68 g/cm³", "Neighbours: Ga has 4 Br (2 at 2.27 and 2 at 2.47 Å) [GaBr₄ tetrahedron, angles 93 to 122°]. Br1 has 2 Ga at 2.47 Å (87° apart). Br2 has 1 Ga at 2.27 Å. Br3 has 1 Ga at 2.27 Å. The shortest Ga–Ga distance is 3.40 Å.", "The strongest bonds, judged by their lengths, form separate Ga₂Br₆ groups, and the shortest contact between those is Br–Br at 3.97 Å.", "Formation energy: −0.943 eV per atom, from α-Ga (space group Cmce) and solid Br₂ (space group Cmce).", "Magnetism: no moments survive from a start with parallel spins.", "Band gap (r²SCAN): 3.86 eV, indirect, from a point near k = (0.4, 0.42, 0.17) to Γ. The least direct gap is 3.88 eV, at Γ. Here k is in the reciprocal axes of the conventional cell."]}, "run_times": {"this_calculation": ["ABINIT, r²SCAN single point (16 atoms, 12 k-points, spin-polarised, light settings): 8.4 min on 16 vCPUs (AMD EPYC).", "The learned potential PET-OMat, finite-difference Hessian to precondition DFT's relaxation, 2 runs (16 atoms): 9 to 10 s each on 4 vCPUs (AMD EPYC).", "ABINIT, r²SCAN relaxation, 2 runs (16 atoms): 16 min (12 k-points, 4 steps) and 18 min (36 k-points, 3 steps) on 16 vCPUs (Intel Xeon).", "ABINIT, r²SCAN single point with band energies (16 atoms, 24 k-points, bands at 90 k-points): 17 min on 16 vCPUs (AMD EPYC).", "Together these used 16 vCPU-hours."]}}